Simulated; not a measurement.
{"material": "amorphous Al₅₂Hf₄₈ oxynitride with 44% N", "family": "amorphous high-κ oxides", "design": {"base": "Al", "second": "Hf", "second_percent": 48, "third": null, "third_percent": 0, "fourth": null, "fourth_percent": 0, "nitrogen": 44}, "nominal_atomic_percent": {"Al": 21.43, "Hf": 19.78, "N": 25.86, "O": 32.92}, "method": "One cell of this glass, which learned potentials quenched from the melt and DFT then relaxed. One cell's values scatter about the glass's. Springs kept the hot anions from pairing. So fast a quench leaves more disorder than a real glass has, and the composition may really crystallise or unmix. VASP then calculated the cells in r²SCAN+rVV10 at one k-point, without spin. A cell counts as relaxed if no force is over 0.15 eV/Å. A learned potential proposes how the ions follow a strain or a field, and directions in which it slides are pinned. That can leave one cell's modulus a fifth too high. The moduli are Voigt's averages, an upper bound. Neighbours are counted within 1.32 times the cation's usual distance to its three nearest anions, and their means are over the cations. The mean bond length averages each kind of bond's median. The formation energy is from the elements' crystals and molecules, whose runs had their own cutoff and k-meshes, with no correction. The electrons' responses are plain r²SCAN's. The spectrum is of independent electrons on a finer mesh, with the empty bands raised by HSE06's shift. Tauc's line is fitted where α is 30,000 to 200,000 per cm, and no gap is given where it ends well below the cells' lowest transitions. The index is at 633 nm, from ε∞ in a finite field, with that spectrum's dispersion.", "check_against_measurements": {"summary": "Against measurements on dense films and bulk glasses of oxides and oxynitrides, this method's mean error, and its root-mean-square error in a change, were: density 1% low and 5% (45 cases); Young's modulus 18% low and 21% (29 cases); index 1% high and 3% (34 cases); dielectric constant κ 3% low and 37% (76 cases); Tauc gap 13% low and 23% (31 cases, and 1 with no value). Over amorphous materials of all sorts, they were 1% high and 2% for 50 bond lengths, and 1% high and 13% for 53 coordination numbers. No formation energy or thermal conductivity was compared.", "properties": {"density": {"bar": "met", "least_change_taken_as_resolved": "12%"}, "Young's modulus": {"bar": "missed, with an error in a change of 21% (23% among films), against a bar of 11% and 64% for predicting no change", "least_change_taken_as_resolved": "26%"}, "refractive index": {"bar": "missed, with an error in a change of 4.1% among films, against a bar of 3.5% and 19% for predicting no change", "least_change_taken_as_resolved": "7%"}, "dielectric constant κ": {"bar": "missed, with an error in a change of 37% (45% among films), against a bar of 15% and 90% for predicting no change", "least_change_taken_as_resolved": "57%"}, "Tauc gap": {"bar": "missed, with an error in a change of 23%, against a bar of 9% and 39% for predicting no change", "least_change_taken_as_resolved": "26%"}, "mean bond length": {"bar": "missed, with an error in a change of 2.7% among films, against a bar of 2% and 22% for predicting no change", "least_change_taken_as_resolved": "4%"}, "mean coordination number": {"bar": "missed, with an error in a change of 13% (15% among films), against a bar of 10% and 69% for predicting no change", "least_change_taken_as_resolved": "17%"}}}, "atoms_in_the_cell": {"Al": 22, "Hf": 20, "N": 26, "O": 34}, "density_g_per_cm3": 6.94, "youngs_modulus_gpa": 167.016, "mean_coordination": 4.929, "mean_bond_length_angstrom": 2.002, "formation_energy_ev_per_atom": -2.566, "bulk_modulus_gpa": 132.999, "shear_modulus_gpa": 64.7, "failures": [], "structure_from_the_learned_potential": {"cubic_cell_side_angstrom": 10.683, "positions_angstrom": {"Al": [[3.135, 0.181, 9.913], [10.476, 5.62, 6.462], [3.707, 7.507, 3.527], [5.954, 5.705, 3.846], [6.279, 3.307, 2.694], [8.842, 10.117, 7.902], [5.155, 10.077, 5.184], [5.476, 8.029, 7.983], [7.082, 3.764, 9.43], [2.075, 9.098, 1.396], [10.334, 6.222, 3.607], [2.811, 6.685, 6.609], [9.2, 1.369, 10.151], [9.237, 7.54, 0.889], [6.515, 4.8, 6.532], [4.424, 0.733, 2.406], [8.172, 4.592, 4.67], [4.314, 3.647, 8.082], [2.863, 9.682, 7.131], [0.176, 3.15, 4.594], [6.351, 8.655, 2.743], [2.638, 10.446, 4.173]], "Hf": [[0.151, 8.955, 6.008], [8.978, 4.297, 1.003], [9.195, 2.819, 7.462], [0.556, 8.403, 9.665], [7.357, 0.905, 2.067], [5.793, 0.885, 8.018], [8.283, 1.009, 5.101], [7.958, 7.989, 5.529], [0.99, 4.61, 8.923], [6.183, 6.565, 0.738], [10.066, 9.424, 2.939], [1.254, 5.744, 1.276], [6.49, 9.622, 10.573], [3.528, 7.129, 9.862], [8.443, 6.42, 8.503], [2.057, 1.888, 6.837], [1.054, 2.426, 1.217], [5.226, 2.467, 5.301], [2.9, 4.498, 3.964], [4.005, 3.424, 0.396]], "N": [[9.971, 4.874, 4.833], [4.05, 6.894, 7.94], [5.138, 2.297, 1.599], [4.232, 0.854, 4.285], [8.786, 9.886, 6.093], [0.173, 8.757, 1.129], [2.606, 9.12, 10.32], [7.574, 8.188, 1.4], [9.964, 2.007, 5.73], [5.599, 7.881, 9.941], [4.157, 2.004, 7.2], [7.499, 3.326, 5.849], [2.008, 3.131, 5.112], [9.675, 7.855, 4.222], [8.765, 0.21, 3.271], [7.575, 5.306, 10.624], [5.37, 7.06, 2.776], [0.379, 4.078, 0.232], [4.972, 4.102, 3.853], [7.065, 6.031, 5.273], [9.729, 4.848, 7.963], [9.917, 6.044, 1.801], [1.498, 6.507, 9.974], [9.338, 7.63, 9.781], [1.868, 8.231, 6.736], [5.744, 10.188, 1.866]], "O": [[2.77, 1.739, 0.132], [0.942, 9.739, 4.072], [2.09, 0.094, 5.895], [7.806, 2.81, 1.664], [10.592, 1.099, 0.433], [2.937, 4.031, 9.083], [8.712, 3.064, 9.942], [7.964, 0.368, 0.213], [4.837, 4.349, 6.568], [6.721, 1.914, 3.802], [6.499, 9.044, 4.498], [7.138, 2.309, 8.216], [9.644, 7.198, 6.737], [7.386, 4.789, 2.992], [1.357, 5.767, 3.364], [6.317, 0.655, 6.018], [2.727, 10.577, 2.277], [1.491, 5.508, 6.967], [2.44, 0.249, 8.317], [0.706, 2.77, 8.035], [3.405, 6.326, 4.885], [9.364, 1.011, 8.463], [6.915, 5.05, 8.189], [2.666, 7.589, 2.089], [7.121, 7.697, 7.429], [3.767, 9.021, 4.431], [4.721, 9.544, 7.02], [4.373, 5.584, 0.356], [2.571, 4.042, 1.864], [4.94, 0.181, 9.767], [7.17, 10.051, 8.601], [10.488, 9.424, 8.064], [5.343, 3.38, 9.544], [0.061, 2.859, 2.859]]}}, "structure_relaxed_by_dft": {"cubic_cell_side_angstrom": 10.666, "positions_angstrom": {"Al": [[3.125, 0.176, 9.902], [10.451, 5.628, 6.463], [3.692, 7.499, 3.527], [5.94, 5.704, 3.843], [6.269, 3.305, 2.686], [8.822, 10.098, 7.896], [5.131, 10.057, 5.175], [5.465, 8.025, 7.977], [7.074, 3.752, 9.408], [2.058, 9.077, 1.385], [10.325, 6.226, 3.613], [2.79, 6.679, 6.61], [9.188, 1.366, 10.142], [9.244, 7.546, 0.876], [6.518, 4.767, 6.505], [4.41, 0.733, 2.394], [8.172, 4.588, 4.645], [4.298, 3.622, 8.059], [2.84, 9.657, 7.141], [0.2, 3.14, 4.608], [6.336, 8.645, 2.741], [2.618, 10.44, 4.157]], "Hf": [[0.159, 9.002, 5.971], [8.976, 4.302, 1.001], [9.183, 2.828, 7.47], [0.585, 8.395, 9.598], [7.325, 0.915, 2.06], [5.777, 0.882, 8.001], [8.265, 1.038, 5.096], [7.95, 7.977, 5.525], [0.978, 4.608, 8.918], [6.206, 6.554, 0.748], [10.027, 9.423, 2.903], [1.259, 5.742, 1.288], [6.478, 9.614, 10.551], [3.535, 7.085, 9.856], [8.411, 6.422, 8.492], [2.008, 1.861, 6.84], [1.074, 2.416, 1.232], [5.186, 2.458, 5.286], [2.896, 4.499, 3.953], [4.008, 3.41, 0.389]], "N": [[9.968, 4.865, 4.834], [4.047, 6.88, 7.931], [5.15, 2.284, 1.591], [4.21, 0.847, 4.272], [8.762, 9.884, 6.086], [0.176, 8.755, 1.103], [2.621, 9.085, 10.297], [7.58, 8.18, 1.418], [9.998, 1.982, 5.748], [5.619, 7.846, 9.925], [4.133, 1.974, 7.188], [7.507, 3.3, 5.805], [2.048, 3.12, 5.115], [9.695, 7.868, 4.234], [8.74, 0.231, 3.275], [7.586, 5.313, 10.572], [5.354, 7.055, 2.777], [0.385, 4.079, 0.253], [4.969, 4.095, 3.841], [7.072, 6.014, 5.258], [9.711, 4.848, 7.959], [9.907, 6.05, 1.807], [1.516, 6.483, 9.97], [9.342, 7.633, 9.751], [1.818, 8.207, 6.791], [5.728, 10.169, 1.861]], "O": [[2.774, 1.733, 0.13], [0.924, 9.767, 4.021], [2.042, 0.06, 5.889], [7.806, 2.812, 1.651], [10.572, 1.107, 0.456], [2.936, 4.028, 9.072], [8.703, 3.057, 9.916], [7.957, 0.362, 0.217], [4.839, 4.322, 6.549], [6.693, 1.905, 3.792], [6.474, 9.02, 4.501], [7.132, 2.305, 8.173], [9.613, 7.196, 6.734], [7.366, 4.794, 2.961], [1.357, 5.76, 3.378], [6.288, 0.658, 6.004], [2.715, 10.567, 2.258], [1.482, 5.496, 6.964], [2.41, 0.255, 8.313], [0.688, 2.759, 8.055], [3.402, 6.326, 4.893], [9.331, 1.006, 8.456], [6.924, 5.017, 8.155], [2.647, 7.564, 2.084], [7.098, 7.689, 7.404], [3.737, 9.013, 4.424], [4.695, 9.535, 7.011], [4.409, 5.551, 0.376], [2.581, 4.032, 1.865], [4.922, 0.161, 9.748], [7.147, 10.024, 8.587], [10.476, 9.44, 8.036], [5.339, 3.342, 9.514], [0.089, 2.842, 2.877]]}}, "run_times": ["melt and quench on the learned potential PET-MAD-S 1.6 (with VASP's single points, to correct its pressure), 6 runs (97 to 102 atoms): 6,991 to 7,451 s each on 4 vCPUs (AMD EPYC).", "r²SCAN+rVV10 relaxation in VASP, 6 runs (97 to 102 atoms): 230 to 717 s each on 16 vCPUs (AMD EPYC, Intel Xeon).", "r²SCAN response to a field in VASP, 4 runs (97 to 102 atoms): 1,043 to 2,959 s each on 16 vCPUs (AMD EPYC).", "r²SCAN+rVV10 force constants in VASP, 4 runs (97 to 102 atoms): 473 to 1,341 s each on 16 vCPUs (AMD EPYC, Intel Xeon).", "r²SCAN+rVV10 elastic constants in VASP, 6 runs (97 to 102 atoms): 866 to 1,404 s each on 16 vCPUs (AMD EPYC).", "HSE06 levels in VASP, 4 runs (97 to 102 atoms): 137 to 273 s each on 16 vCPUs (AMD EPYC).", "r²SCAN optical spectrum in VASP, 4 runs (97 to 102 atoms): 543 to 870 s each on 16 vCPUs (AMD EPYC)."]}